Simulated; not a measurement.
{"formula": "KAgGeF6", "space_group": "P312", "property": "band gap", "method": {"name": "HSE06, without phonons or spin–orbit coupling, but for the values that name the coupling", "program": "dft"}, "notes": ["The change that spin–orbit coupling makes to the gap is from HSE06 made self-consistent with it."], "structure": {"cell": {"a": 5.827, "c": 5.113}, "sites": [["K", "1a", 0, 0, 0], ["Ag", "1d", "1/3", "2/3", 0.5], ["Ge", "1f", "2/3", "1/3", 0.5], ["F", "6l", 0.4124, 0.079, 0.7024]], "relaxed_in": "r²SCAN", "starting_structure": "a calculated one from the Alexandria database"}, "values": {"band_gap_eV": 4.95, "gap_type": "indirect, but nearly direct", "valence_top_at": "A", "conduction_bottom_at": "Γ", "least_direct_gap_eV": 4.97, "least_direct_gap_at": "Γ", "band_gap_with_spin_orbit_eV": 4.82, "least_direct_gap_with_spin_orbit_eV": 4.85}, "ground_state": {"method": "r²SCAN", "program": "dft", "energy_above_hull_meV_per_atom": 23, "band_gap_eV": 3.41, "magnetic_order": "none"}, "notes_on_the_results": {"on_the_method": {"known_error": "In our tests on ten ionic halides to which it gave 4 to 6 eV, HSE06 was 1.1 to 2.6 eV narrower than the measured band gap."}}, "run_times": {"this_property": ["HSE06 single point (9 atoms, 4×4×4 k-mesh): 10 s on 16 vCPUs (AMD EPYC).", "r²SCAN+SOC single point with band energies (9 atoms, 4×4×4 k-mesh, with a search for the band edges over many further k-points): 5 s on 16 vCPUs (AMD EPYC).", "HSE06+SOC single point (9 atoms, 4×4×4 k-mesh): 53 s on 16 vCPUs (AMD EPYC).", "Together these used 18 vCPU-minutes."]}}